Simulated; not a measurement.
{"formula": "Ba2InNbO6", "space_group": "Fm-3m", "property": "pair of antisites", "of": {"defect": "In and Nb on each other's sites", "charge": 0}, "method": {"name": "r²SCAN supercell, relaxed in a fixed cell", "program": "dft", "known_error": "It wasn't checked against measurement; in our tests larger cells changed it by up to 0.52 eV, and may change it by more where the two atoms aren't neighbours or leave their sites."}, "notes": ["Two nearby atoms of unlike elements, from among Ba, In and Nb, were exchanged in a supercell of 60 atoms that repeats every 10.2 Å, and all atoms were relaxed in the fixed cell.", "Only the neutral defect was calculated, though in a crystal with a gap a charged one may cost less.", "The remaining notes are on the crystal's structure and ground state.", "In a wide-gap oxide of Ti, V, Nb, Ta, Mo or W, the gap in r²SCAN is typically 0 to 15% below the measured edge of absorption, by our tests."], "structure": {"cell": {"a": 8.307}, "sites": [["Ba", "8c", 0.25, 0.25, 0.25], ["In", "4a", 0, 0, 0], ["Nb", "4b", 0.5, 0.5, 0.5], ["O", "24e", 0.2603, 0, 0]], "relaxed_in": "r²SCAN", "starting_structure": "a calculated one from the Materials Project"}, "values": {"energy_to_exchange_two_nearby_atoms_eV": 0.95}, "ground_state": {"method": "r²SCAN", "program": "dft", "energy_above_hull_meV_per_atom": 0, "magnetic_order": "none"}, "notes_on_the_results": {"notes": ["The cheapest pair is In–Nb (4.15 Å), whose exchange takes 0.95 eV.", "The mean distance to the atoms that were nearest to each site goes from 2.16 to 2.01 Å with Nb on In's site (6 O) and from 1.99 to 2.14 Å with In on Nb's site (6 O).", "The crystal's gap in r²SCAN is 4.04 eV, and the swap leaves 6.0 empty states in it, about 3.7 eV above the valence band.", "A learned potential (PET-OMat) gave DFT its first guess, and found no other low minimum by pushing the atoms around this pair, leaving aside any in which it goes back. Further pairs were relaxed only with that potential, which puts Ba–In (3.60 Å) and Ba–Nb (3.60 Å) higher, though it can misrank them."]}, "run_times": {"this_property": ["The learned potential PET-OMat, relaxations of a supercell with an antisite pair (60 atoms, 3 defect positions): 53 s on 16 vCPUs (Intel Xeon).", "r²SCAN relaxation in a fixed cell, 2 runs (60 atoms, 8 k-points, 6 steps): 23 to 24 s each on 16 vCPUs (AMD EPYC).", "r²SCAN single point, 3 runs (60 atoms): from 22 s (8 k-points, spin-polarised) to 38 s (3×3×3 k-mesh) on 16 vCPUs (AMD EPYC), summing to 83 s.", "r²SCAN single point, 2 runs (10 atoms): 4 s (48 k-points) and 8 s (162 k-points) on 4 vCPUs (AMD EPYC).", "Together these used 50 vCPU-minutes.", "Its runs, timed or not, include those on the perfect crystal."]}}